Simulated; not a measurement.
{"formula": "Sc2Pd2In", "space_group": "P4/mbm", "property": "surface energy and work function", "of": {"face": "(1 1 0)", "terminations": ["2 In, with Sc at 0.85 Å beneath it as cut", "Sc, with Pd at 0.43 Å beneath it as cut"]}, "method": {"name": "r²SCAN on a slab", "program": "dft", "known_error": "In our r²SCAN tests, work functions were 0.2 eV too low on average and up to 0.7 (37 faces of 16 crystals), and five elements' mean surface energies within 21% of measurement; compounds' are untested."}, "notes": ["The surface stress is rough: in our test on one face of a metal, it went from 0.8 to 1.9 N/m with the mesh and the thickness.", "The cut breaks 22.4 Sc–In (3.26 Å), 11.2 Pd–In (2.95 Å) and 11.2 Sc–Pd (2.71 Å) bonds per nm², for the two new faces together.", "The slab's two sides differ, so its energy and stress are their means, and any pair of numbers is in the order of the terminations.", "The slab is bare and stoichiometric. A learned potential (PET-OMat) chose its cut and starting positions, from which r²SCAN relaxed it, with its middle held. A reconstruction may have been missed, and no other thickness was tried."], "structure": {"cell": {"a": 7.518, "c": 3.359}, "sites": [["Sc", "4g", 0.17, 0.67, 0], ["Pd", "4h", 0.3704, 0.8704, 0.5], ["In", "2b", 0, 0, 0.5]], "relaxed_in": "r²SCAN", "starting_structure": "a calculated one from the Alexandria database", "slab": {"atoms": 30, "thickness_A": 15.9, "surface_cell": {"a": 3.36, "b": 10.63, "gamma": 90.0}}}, "values": {"mean_surface_energy_J_per_m2": 1.49, "work_function_eV": [4.37, 3.26], "mean_tensile_surface_stress_averaged_over_directions_N_per_m": 1.2, "outer_atoms_move_out_from_slab_middle_A": [{"In": -0.15}, {"Sc": -0.29}]}, "ground_state": {"method": "r²SCAN", "program": "dft", "energy_above_hull_meV_per_atom": 0, "magnetic_order": "none"}, "notes_on_the_results": {"notes": ["Another cut of this face gives 1.48 J/m²."]}, "run_times": {"this_property": ["The learned potential PET-OMat, first guess at the structure, which DFT may not use (10 atoms): 8 s on 4 vCPUs (AMD EPYC).", "The learned potential PET-OMat, screening and relaxations of candidate slabs, 3 runs (at most 112 atoms): from 50 s (1 face) to 3.8 min (9 faces) on 16 vCPUs (AMD EPYC), summing to 5.7 min.", "r²SCAN relaxation in a fixed cell, 5 runs (cell with vacuum): from 32 s (40 atoms, 33 k-points, 4 steps) to 2.2 min (50 atoms, 20 k-points, 6 steps) on 16 vCPUs, summing to 4.7 min.", "r²SCAN single point, 9 runs: from 11 s (10 atoms, 1,224 k-points) to 82 s (20 atoms, 612 k-points) on 16 vCPUs, summing to 5.4 min.", "Together these used 4.2 vCPU-hours.", "These runs were for 5 cuts of its faces together."]}}